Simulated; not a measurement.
{"formula": "La2PdScO6", "space_group": "C2/m", "property": "magnetic ground state among collinear orders", "method": {"name": "r²SCAN", "program": "dft", "known_error": "On insulators without a U in our tests, it told rightly whether a magnet has a net moment or is an antiferromagnet in 124 of 135, missed measured ordered moments by 0.4 μB on average, and gave an order to 9 of 22 that really have none. Its competing phases and elements may have used any of our builds. Put on one zero, their energies agreed within 0.13 meV per atom in nine of ten, but about one magnetic run in fifty ended in another state."}, "notes": ["The moments are spins alone, and a site's is that within a sphere whose radius is about 0.4 of its atom's shortest bond.", "A label such as O1 counts that element's sites, in the structure's order."], "caution": "Some of these results are doubtful; see the notes after them.", "values": {"magnetic_order": "antiferromagnetic", "kind_of_order_is_decided_in_this_method": true, "net_moment_μB_per_formula_unit": 0.0, "site_moments_μB": {"Pd": [0.53, -0.53], "O1": [0.14, -0.14]}, "list_of_orders": [{"order": "spins opposed in none of the Pd–Pd pairs at 5.57 Å, all at 5.66 Å and all at 5.75 Å", "energy_meV_per_magnetic_atom": -10.8}, {"order": "the ground state's order (spins opposed in all of the Pd–Pd pairs at 5.57 Å, none at 5.66 Å and half at 5.75 Å)", "energy_meV_per_magnetic_atom": -10.7}, {"order": "spins opposed in none of the Pd–Pd pairs at 5.57 Å, all at 5.66 Å and none at 5.75 Å", "energy_meV_per_magnetic_atom": -10.5}, {"order": "spins opposed in none of the Pd–Pd pairs at 5.57 Å, none at 5.66 Å and all at 5.75 Å", "energy_meV_per_magnetic_atom": -1.7}, {"order": "parallel spins", "energy_meV_per_magnetic_atom": 0}]}, "structure": {"cell": {"a": 10.051, "b": 5.572, "c": 5.657, "beta": 123.13}, "sites": [["La", "4i", 0.2538, 0, 0.7693], ["Pd", "2a", 0, 0, 0], ["Sc", "2d", 0, 0.5, 0.5], ["O", "4i", 0.263, 0, 0.3677], ["O", "8j", 0.0613, 0.2477, 0.8151]], "relaxed_in": "r²SCAN", "starting_structure": "a calculated one from the Alexandria database"}, "ground_state": {"method": "r²SCAN", "program": "dft", "energy_above_hull_meV_per_atom": 66}, "notes_on_the_results": {"notes": ["By their coarse meshes of k-points, the list's energies can be several meV off.", "Spins are opposed in all of the Pd–Pd pairs at 5.57 Å and in none at 5.66 Å. The spins form alternating (110) layers, 4.6 Å apart.", "This is the lowest state found from seven collinear starts. The list's distances and energies, per Pd, are from rougher runs with fewer k-points, on the structure relaxed from parallel spins. With the full k-points, and relaxed only where that promised a gain, this state lies 10.7 meV per Pd below parallel spins. Relaxing this order promised next to no gain, so its structure is the one to which the parallel start relaxed. The list leaves out further states, from −0.9 up.", "Without a U, the gap in r²SCAN of a compound with moments on an open d shell can be several times too narrow."]}}